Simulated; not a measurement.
{"step": "BH2OC(CF3)(CHC(CF3)(O))* → BHOC(CF3)(CHC(CF3)(O))* + H*", "face": "Ru(0001)", "about": "Part of a network of reactions for the thermal atomic layer deposition of Ru on itself. The slab was cut from the crystal at rev-vdW-DF2's lattice (a = 2.711, c = 4.276 Å), and is 6.4 Å thick, with its lowest 50% of atoms held. In rev-vdW-DF2's tests of this slab with Cl, CO and an adatom, a finer k-mesh than the energies' moved an energy of adsorption by up to 0.01 eV (0.5%), a wider cell (where the site was the same) by 0.01 eV (0.6%), and more held layers by 0.07 eV (3.3%), where the percentages are of those energies' mean size.", "method": "Plane-wave PAW DFT in our DFT code. rev-vdW-DF2 made the structures and vibrations, from starts that learned potentials proposed, and r²SCAN+rVV10, optB88-vdW and RPBE are single points on those structures. optB88-vdW is close kin to rev-vdW-DF2, so their agreement shows little, and RPBE has no dispersion, so it binds large fragments too weakly. A star marks what is adsorbed. Each fragment is alone in its cell on a clean face, where a film that grows is crowded and rough. Energies are electronic, with no zero-point energy unless they say so. The slab is Ru100, with its lowest 50 atoms held, in a cell of 1.59 nm² by 25 Å, with a dipole correction. Its k-mesh is 2×2 shifted for structures and 3×3 shifted for energies, which are extrapolated from a Gaussian smearing of 0.2 eV. Each energy had a search for lower electronic states. rev-vdW-DF2's also tested for a magnet, and the other methods have spin only where it found one. Wavenumbers are with the slab held still, so by the reduced mass the stretch of a bond to one of its atoms is too low, by up to about half where that atom is much the lighter. Reactants and products are each at their lowest found, and apart, from runs that aren't among those timed here. Free molecules and solids were relaxed in rev-vdW-DF2 too, in cells and meshes of their own, and each method has one cutoff for them and the slab. Atoms count as bonded within 1.22 times the sum of their covalent radii plus 0.1 Å, and hollows of different stacking aren't told apart.", "search": "The learned potential PET-MAD began 18 scans and 40 guesses with the bonds half made, and refined the lowest, which it also tried at 24 other places. Another learned potential climbed from 32 copies of the lowest tops. DFT tried 4 of the lowest paths, and a lower one may exist. Moves between sites and conformers are taken to be faster than the step. One calculator jumped between all these structures, which is the likely cause of any warning on its trajectory's energy.", "known_errors": ["Against 15 barriers of small molecules on Ru, Rh, Ir and NiAl, derived from measurements (three are those of functionals that match molecular beams, one of them RPBE), the mean absolute error was 0.41 eV (46% of the mean size) in rev-vdW-DF2, 0.50 (55%) in r²SCAN+rVV10, 0.35 (39%) in optB88-vdW and 0.16 (18%) in RPBE. On average rev-vdW-DF2 put the 7 from the gas 0.56 eV (77%) too low, the 5 splittings on the surface 0.29 eV (31%) too low and the 3 recombinations 0.28 eV (22%) too high. In rev-vdW-DF2, 29 differences between them of over 0.2 eV (0.87 on average) were 58% off, and 86% had the right sign. So rev-vdW-DF2 missed our pass mark (0.2 eV and 25%, with differences under 50% off and 85% right in sign). RPBE met it. Trends between faces are barely tested. No measured case had a halogen, a precursor or a large ligand, or was on Mo or a silicide.", "A random 162 steps were searched again on PET-MAD alone, about three times as hard and from another seed. In rev-vdW-DF2 its top was over 0.1 eV lower (about 14% of a typical barrier) in 24, and that much higher in 11. Only 10 of the lower ones were converged saddles that lead to the products, and those were at most 0.5 eV lower.", "As a test of the program alone, VASP made r²SCAN+rVV10 single points on the same structures for 1099 steps of smaller fragments without spin. Its barriers differed from our DFT code's by a mean 0.004 eV (0.6% of their mean size), and by at most 0.03."], "outcome": "The top is a saddle that was converged on DFT's forces, with a negative curvature along its mode. DFT relaxations from its two sides gave the structures before and after it. Those could stop at 0.05 eV/Å, so either may be a shelf and no true minimum. It's the highest point of a path of several stages, not all of which DFT followed. The reactants are still whole on both sides of this saddle, so it only changes how they're bound. This stage only stretches the bond past its limit, and the step then ends over a later saddle, 0.02 eV lower in rev-vdW-DF2.", "top_above_the_reactants_eV": {"rev-vdW-DF2": 0.08, "r²SCAN+rVV10": 0.09, "optB88-vdW": 0.09, "RPBE": 0.09, "range": "0.01 eV, of values near zero (0.01 eV without RPBE)"}, "top_above_the_free_molecule_eV": {"rev-vdW-DF2": -3.11, "r²SCAN+rVV10": -3.83, "optB88-vdW": -2.96, "RPBE": -0.75, "range": "3.08 eV, 116% of their mean size (0.87 eV without RPBE)", "signs": "agree"}, "reaction_energy_eV": {"rev-vdW-DF2": -0.27, "r²SCAN+rVV10": -0.26, "optB88-vdW": -0.23, "RPBE": -0.28, "range": "0.05 eV, 19% of their mean size (0.04 eV without RPBE)", "signs": "agree"}, "rates": {"about": "By transition-state theory, at kT/h over the highest in free energy of the top and the two sides, with no tunnelling, diffusion or count of equivalent paths. Where two fragments meet, a constant is per site, and is to be multiplied by both coverages. The adsorbate's atoms vibrate harmonically on a rigid slab, with imaginary modes and those under 50 cm⁻¹ raised to that, which understates the entropy of what is loosely bound.", "°C": [200, 300, 400], "forward": {"rev-vdW-DF2_zero_point_change_to_the_top_eV": -0.03, "rev-vdW-DF2_prefactor_over_the_top_at_300_°C_per_s": "2.3e+12", "log10_rate_constant_per_s": {"rev-vdW-DF2": [11.8, 11.9, 12.0], "r²SCAN+rVV10": [11.7, 11.9, 12.0], "optB88-vdW": [11.7, 11.8, 11.9], "RPBE": [11.7, 11.9, 12.0], "range": [0.1, 0.1, 0.1], "range_without_RPBE": [0.1, 0.1, 0.1]}}, "backward": {"rev-vdW-DF2_zero_point_change_to_the_top_eV": 0.05, "rev-vdW-DF2_prefactor_over_the_top_at_300_°C_per_s": "1.6e+12", "log10_rate_constant_per_s": {"rev-vdW-DF2": [7.9, 8.7, 9.2], "r²SCAN+rVV10": [8.0, 8.7, 9.2], "optB88-vdW": [8.3, 9.0, 9.4], "RPBE": [7.8, 8.6, 9.1], "range": [0.5, 0.4, 0.3], "range_without_RPBE": [0.4, 0.3, 0.2]}}, "from_the_gas": {"about": "Of an ideal gas that is trapped at every collision, and then either leaves or takes this step, on 15 sites a nm².", "collisions_per_site_and_s_at_10_Pa": [5400.0, 4900.0, 4600.0], "log10_chance_per_collision": {"rev-vdW-DF2": [0.0, 0.0, 0.0], "r²SCAN+rVV10": [0.0, 0.0, 0.0], "optB88-vdW": [0.0, 0.0, 0.0], "RPBE": [0.0, -0.1, -0.6], "range": [0.0, 0.1, 0.6], "range_without_RPBE": [0.0, 0.0, 0.0]}}}, "in_rev-vdW-DF2": {"apart": {"BH2OC(CF3)(CHC(CF3)(O))*": "B to 3 Ru; H to 1 Ru (×2); O to 1 Ru (×2); C to 1 Ru (×3)", "BHOC(CF3)(CHC(CF3)(O))*": "B to 3 Ru; H to 1 Ru; C to 1 Ru (×3); O to 2 Ru", "H*": "H to 3 Ru"}, "along_the_path": {"before": {"eV_against_the_top_on_the_structures_mesh": -0.08, "parting_B1–H2_Å": 1.37, "bonded": "B to 3 Ru; H to 1 Ru (×2); O to 1 Ru (×2); C to 1 Ru (×3)"}, "top": {"eV_against_the_top_on_the_structures_mesh": 0.0, "parting_B1–H2_Å": 1.47, "bonded": "B to 3 Ru; H to 1 Ru (×2); C to 1 Ru (×3); O to 1 Ru"}, "after": {"eV_against_the_top_on_the_structures_mesh": -0.02, "parting_B1–H2_Å": 1.56, "bonded": "B to 3 Ru; H to 1 Ru (×2); C to 1 Ru (×3); O to 2 Ru"}}, "at_the_top": {"bonds_to_the_slab_Å": {"B1–Ru(s)": [2.1, 2.29, 2.37], "H2–Ru(s)": [1.69], "H3–Ru(s)": [1.85], "C5–Ru(s)": [2.17], "C6–Ru(s)": [2.31], "C8–Ru(s)": [2.18], "O9–Ru(s)": [2.09]}, "own_bonds_Å": {"B1–H2": 1.47, "B1–H3": 1.33, "B1–O4": 1.4, "O4–C5": 1.45, "C5–C6": 1.48, "C6–C8": 1.44, "C8–O9": 1.36, "C8–C10": 1.52, "C10–F11": 1.34, "C10–F12": 1.35, "C10–F13": 1.39, "C5–C14": 1.53, "C14–F15": 1.36, "C14–F16": 1.36, "C14–F17": 1.36}, "bader_charge_e": -1.16, "bader_charges_e": {"B1": 1.25, "O4": -1.24, "C5": 0.33, "C6": -0.11, "C8": 0.51, "O9": -0.98, "C10": 1.71, "F11": -0.61, "F12": -0.64, "F13": -0.63, "C14": 1.73, "F15": -0.61, "F16": -0.64, "F17": -0.64}, "work_function_eV": {"clean": 5.29, "with_it": 5.46}, "d_band_centre_of_the_bonded_atoms_when_clean_eV": -1.46, "largest_move_of_a_slab_atom_Å": 0.11, "wavenumbers_cm-1": "33i 52 58 63 70 89 97 149 187 225 227 263 274 303 314 365 374 386 403 435 471 495 515 540 546 601 617 641 680 709 737 756 774 870 910 934 959 1025 1062 1078 1091 1106 1128 1169 1205 1240 1246 1387 1702 1773 3070", "structure_Å": "B1 0.00 0.00 1.57; H2 1.42 -0.36 1.65; H3 -0.15 1.28 1.88; O4 -0.68 -0.87 2.42; C5 -0.60 -2.29 2.14; C6 -1.93 -2.93 2.15; H7 -1.95 -3.92 2.60; C8 -3.20 -2.26 2.09; O9 -3.34 -0.92 1.87; C10 -4.29 -2.83 3.00; F11 -4.26 -2.24 4.21; F12 -4.19 -4.16 3.18; F13 -5.56 -2.60 2.49; C14 0.33 -2.90 3.20; F15 -0.10 -2.62 4.45; F16 0.38 -4.26 3.09; F17 1.60 -2.44 3.11; Ru(s) -1.66 -0.59 -0.02; Ru(s) -0.22 1.73 0.09; Ru(s) 1.24 -0.62 -0.01; Ru(s) -0.21 -2.90 0.09; Ru(s) -2.93 -3.01 0.07; Ru(s) -4.26 -0.61 0.02"}}, "notes": ["Whatever has over nine atoms other than H is in a wider cell than the rest. Each energy is taken against its own cell's clean slab.", "No barrier was sought between the gas and its adsorbed state."], "run_times": ["a search for a fragment's poses with the learned potential PET-MAD (117 atoms): 1,105 s on 16 vCPUs (AMD EPYC).", "a search for a step's saddles with the learned potential PET-MAD (117 atoms): 887 s on 16 vCPUs (AMD EPYC).", "rev-vdW-DF2 search for a saddle and its ends in our DFT code, with the learned potential PET-MAD choosing the steps, 3 runs (117 atoms): 782 to 2,230 s each on 16 vCPUs (AMD EPYC, Intel Xeon).", "rev-vdW-DF2 relaxation of a slab in our DFT code (100 atoms): 82 s on 16 vCPUs (AMD EPYC).", "rev-vdW-DF2 single point on a slab in our DFT code, with a search for lower electronic states, 2 runs (100 atoms): 47 to 779 s each on 16 vCPUs (AMD EPYC).", "r²SCAN+rVV10 single point on a slab in our DFT code, with a search for lower electronic states, 2 runs (100 to 117 atoms): 266 to 538 s each on 16 vCPUs (AMD EPYC, Intel Xeon).", "optB88-vdW single point on a slab in our DFT code, with a search for lower electronic states, 2 runs (100 to 117 atoms): 78 to 132 s each on 16 vCPUs (AMD EPYC).", "RPBE single point on a slab in our DFT code, with a search for lower electronic states, 2 runs (100 to 117 atoms): 54 to 102 s each on 16 vCPUs (AMD EPYC).", "searches for saddles and their ends with a learned potential, and not DFT (117 atoms): 35 s on one shared H100.", "a run of our DFT code that needed more memory (117 atoms): 1,595 s on 16 vCPUs (Intel Xeon).", "rev-vdW-DF2 single point on a slab in our DFT code, with a search for lower electronic states (117 atoms): 491 s on 32 vCPUs (Intel Xeon).", "rev-vdW-DF2 force constants of an adsorbate by finite differences in our DFT code, 3 runs (117 atoms): 1,054 to 1,995 s each on 16 vCPUs (AMD EPYC)."]}